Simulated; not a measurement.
{"formula": "Y3Ga2Si3", "space_group": "Cmcm", "property": "plasma frequency and Fermi velocity", "method": {"name": "r²SCAN", "program": "The DFT code and BoltzTraP2 26.3.1", "known_error": "In our tests on 28 metals, its plasma frequencies missed the measured ones by 13% in the median and were mostly too high, most of all in the magnets Fe and FeSn, at 1.7 and 2.6 times the measured."}, "notes": ["BoltzTraP2 interpolated the bands from 836 irreducible k-points. The sums over the Fermi surface are at 300 K, without spin–orbit coupling. The plasma frequency is Drude's, unscreened. All electrons are taken to have one mean free path λ, which isn't calculated. Correlations that make electrons heavier are left out."], "structure": {"cell": {"a": 4.079, "b": 10.725, "c": 14.94}, "sites": [["Y", "4c", 0, 0.0636, 0.25], ["Y", "8f", 0, 0.3592, 0.0931], ["Ga", "8f", 0, 0.3524, 0.6216], ["Si", "4c", 0, 0.7922, 0.25], ["Si", "8f", 0, 0.0758, 0.0543]], "relaxed_in": "r²SCAN", "starting_structure": "a calculated one from the Alexandria database"}, "values": {"plasma_frequency_eV": 2.64, "rms_fermi_velocity_1e5_m_per_s": 3.83, "resistivity_times_mean_free_path_1e-16_ohm_m2": 29.2, "lowest_plasma_frequency_eV": 2.41, "highest_plasma_frequency_eV": 3.0, "resistivity_times_mean_free_path_along_best_axis_1e-16_ohm_m2": 22.8, "resistivity_times_mean_free_path_along_worst_axis_1e-16_ohm_m2": 34.1}, "ground_state": {"method": "r²SCAN", "program": "dft", "energy_above_hull_meV_per_atom": 74, "magnetic_order": "none"}, "notes_on_the_results": {"notes": ["The plasma frequency is 3.00 eV along a, 2.48 along c and 2.41 along b, with a root mean square of 2.64. On their own k-mesh, these sums have 0.37 states per eV and atom at the Fermi level.", "The resistivity times λ is 22.8 × 10⁻¹⁶ Ω m² along a, 33.8 along b and 34.1 along c, with a harmonic mean of 29.2."]}, "run_times": {"this_property": ["r²SCAN single point with band energies, 7 runs (16 atoms, 180 k-points): from 14 s (bands at 60 k-points) to 42 s (bands at 836 k-points) on 16 vCPUs (AMD EPYC), summing to 3.0 min.", "BoltzTraP2, band interpolation and Boltzmann transport, 4 runs (16 atoms): from 3 s (6 bands, 60 irreducible k-points) to 5 s (8 bands, 836 irreducible k-points) on 4 vCPUs (AMD EPYC), summing to 14 s.", "Together these used 48 vCPU-minutes."]}}